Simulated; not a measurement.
{"formula": "La6WO12", "space_group": "R-3", "property": "refractive index and optical absorption", "method": {"name": "r²SCAN by independent particles, moved to HSE06's gap, without excitons, local fields, phonons or spin–orbit coupling", "program": "dft", "known_error": "In our tests on 54 crystals with direct gaps over 1.2 eV, it missed the refractive index measured below the gap by 3% on average, while Abbe numbers were about a quarter too high, and absorption near the edge was often only half the measured."}, "notes": ["If p, d or f levels of W form a band edge, spin–orbit coupling mixes them, which can brighten a weak or forbidden transition, though not one that parity forbids. r²SCAN misplaces the f levels of La, so the transitions from or to them are unreliable.", "The onsets share the error of HSE06's gap. In our tests on 35 oxides of early transition metals to which it gave over 4 eV, HSE06's gap was always wider than the measured one, mostly an edge of absorption, by 1.0 eV on average.", "Coordinates of k are in the reciprocal axes of the conventional cell.", "The remaining notes are on the crystal's structure and ground state.", "In a wide-gap oxide of Ti, V, Nb, Ta, Mo or W, the gap in r²SCAN is typically 0 to 15% below the measured edge of absorption, by our tests."], "caution": "Some of these results are doubtful; see the notes after them.", "values": {"refractive_index_at_long_wavelengths": 2.05, "electronic_permittivity": 4.19, "refractive_index_at_589_nm": 2.1, "refractive_index_at_589_nm_by_polarisation": {"across c": 2.11, "along c": 2.07}, "birefringence_at_long_wavelengths": 0.042, "birefringence_at_589_nm": 0.045, "abbe_number": 30, "onset_of_direct_absorption_at_1_per_μm_eV": 4.65, "onset_above_band_gap_eV": 0.06, "onset_of_direct_absorption_at_10_per_μm_eV": 4.94, "direct_absorption_at_589_nm_per_μm": 0, "efficiency_of_an_ideal_solar_cell_0.5_μm_thick_by_direct_absorption_percent": 0.0}, "structure": {"cell": {"a": 10.306, "c": 9.936}, "sites": [["La", "18f", 0.0477, 0.2561, 0.6487], ["W", "3a", 0, 0, 0], ["O", "18f", 0.0372, 0.2276, 0.4045], ["O", "18f", 0.0399, 0.175, 0.8937]], "relaxed_in": "r²SCAN", "starting_structure": "a calculated one from the Alexandria database"}, "ground_state": {"method": "r²SCAN", "program": "dft", "energy_above_hull_meV_per_atom": 0, "magnetic_order": "none"}, "notes_on_the_results": {"notes": ["Every transition is moved up by 1.01 eV, which makes the least direct gap 4.63 eV, as in HSE06. The band gap in HSE06 is 4.59 eV, and without phonons nothing is absorbed between the two.", "The transition across r²SCAN's least direct gap, at the zone-boundary point k = (0.5, 0.5, 0), is forbidden or nearly so: its Kane energy 2|p|²/m is under 0.01 eV. The first transition at that point whose mean Kane energy is 1 eV or more lies 1.18 eV higher.", "The polarisations' onsets lie close together: their spread, from where one reaches 1 per μm to where all do, is 0.03 eV.", "Up to 12 eV, the mean ε₂, smoothed, has peaks of 4.2 at 5.5 eV, 4.7 at 7.3 eV and 5.5 at 11.1 eV.", "Spin–orbit coupling, which is left out, narrows the least direct gap by 0.11 eV, and may move the onsets by as much."]}, "run_times": {"this_property": ["HSE06 single point with band energies (19 atoms, 3×3×3 k-mesh, bands at 3 k-points): 1.9 min on 16 vCPUs (AMD EPYC).", "r²SCAN single point with independent-particle optics, 2 runs (19 atoms, 4×4×4 k-mesh): 29 s (1 k-point for the optics, 112 empty bands) and 9.4 min (140 empty bands) on 4 vCPUs (Intel Xeon).", "Together these used 71 vCPU-minutes."]}}